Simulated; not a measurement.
{"formula": "Nb2Se9", "space_group": "P-1", "property": "lattice thermal conductivity", "of": {"temperature_K": 300}, "method": {"name": "the phonons' Boltzmann equation with three-phonon, four-phonon and isotope scattering, and wave-like tunnelling between branches, on forces from r²SCAN+rVV10", "program": "The DFT code, phono3py 4.13 and FourPhonon 1.3, with our own scripts for the force constants", "known_error": "In our test of r²SCAN+rVV10 near 300 K on 14 crystals of layers or chains, and none of molecules, it was typically a factor of 1.4 from the measured value, and mostly too high."}, "notes": ["The conductivity is a mean over directions, for the perfect lattice as it is at 0 K, whether or not that survives to this temperature.", "The force constants were fitted to the forces in 142 randomly displaced supercells, with Born charges found by perturbation theory with r²SCAN.", "Across weak bonds the value is the least sure: in three layered crystals, other random supercells moved it by 11 to 24%, and the ratio of the best direction to the worst by up to 37%.", "The strongest bonds set the cubic forces' share, which says little of a loosely held atom.", "The carriers' medians are weighted by the heat that each mode carries, and that of the free path needn't be the product of the other two. These medians follow whichever modes still carry the heat, so more scattering can raise them.", "The carriers' speed along a direction is only its part that way, and the figures that name no direction are of the mean.", "Branches are counted from the lowest at each wavevector.", "The phonons' mesh has 343 wavevectors, and a listed mode's share of the heat is that of all its equivalent wavevectors together. The modes nearest Γ also stand for the longer waves that the mesh misses, so their shares, and those of the lowest frequencies, depend on the mesh. The four-phonon rates are sampled at random, so the lifetime and share of a mode that is scattered mostly that way can be far off.", "Tunnelling between branches is in the conductivity, and is left out of the shares of the heat and of the medians.", "An element's sites are numbered in the order in which the structure lists them.", "Wavevectors q are in the reciprocal axes of the conventional cell."], "caution": "The crystal's structure or ground state is in some doubt; see the notes after the results.", "structure": {"cell": {"a": 8.213, "b": 8.351, "c": 8.464, "alpha": 98.83, "beta": 94.66, "gamma": 91.96}, "sites": [["Nb", "2i", 0.0838, 0.1375, 0.1023], ["Nb", "2i", 0.4109, 0.4022, 0.3626], ["Se", "2i", 0.0515, 0.5936, 0.7793], ["Se", "2i", 0.0759, 0.8405, 0.1747], ["Se", "2i", 0.1089, 0.2878, 0.4146], ["Se", "2i", 0.1666, 0.0258, 0.8104], ["Se", "2i", 0.2303, 0.4265, 0.0884], ["Se", "2i", 0.311, 0.6824, 0.5046], ["Se", "2i", 0.4046, 0.0954, 0.1913], ["Se", "2i", 0.4646, 0.3039, 0.6445], ["Se", "2i", 0.4734, 0.6889, 0.917]], "relaxed_in": "r²SCAN+rVV10", "starting_structure": "a calculated one from the Materials Project"}, "values": {"conductivity_W_per_m_K": 1.3, "conductivity_by_axis_W_per_m_K": {"a": 1.3, "b": 1.1, "c": 1.1}, "principal_conductivities_W_per_m_K": [0.47, 0.63, 2.8], "isotopically_pure_conductivity_W_per_m_K": 1.3, "conductivity_in_100_nm_grains_W_per_m_K": 1.0, "conductivity_by_axis_within_one_100_nm_grain_W_per_m_K": {"a": 1.0, "b": 0.84, "c": 0.82}, "frequency_below_which_heat_is_carried_in_100_nm_grains_cm-1": {"50%": 32, "90%": 65}, "percent_of_heat_by_the_lowest_three_branches_in_100_nm_grains": 48, "lattice_thermal_diffusivity_mm2_per_s": 0.88, "isochoric_heat_capacity_MJ_per_m3_K": 1.5, "heat_carriers": {"median_free_path_nm": 24, "median_speed_km_per_s": 1.6, "median_lifetime_ps": 15, "percent_of_heat_capacity_that_carries_half_the_heat": 1.0}, "heat_carriers_along_the_best_direction": {"median_speed_km_per_s": 1.6, "median_lifetime_ps": 13, "percent_of_heat_capacity_that_carries_half_the_heat": 0.82}, "heat_carriers_along_the_worst_direction": {"median_speed_km_per_s": 0.94, "median_lifetime_ps": 26, "percent_of_heat_capacity_that_carries_half_the_heat": 0.17}, "frequency_below_which_heat_is_carried_cm-1": {"50%": 28, "90%": 59}, "percent_of_heat_by_frequency_cm-1": {"0 to 10": 8, "10 to 20": 25, "20 to 30": 21, "30 to 40": 16, "40 to 50": 13, "50 to 60": 9, "60 to 70": 3, "70 to 80": 2, "over 80": 4}, "percent_of_heat_by_branch": {"1": 17, "2": 21, "3": 18, "4": 8, "5": 7, "6": 4, "7 to 66": 26}, "modes_that_carry_the_most_heat": [{"branch": 3, "at": "q = (0, 0, 1/7)", "equivalent_wavevectors": 2, "frequency_cm-1": 18, "speed_km_per_s": 3.6, "lifetime_ps": 51, "percent_of_heat": 4.3}, {"branch": 3, "at": "q = (0, 1/7, 0)", "equivalent_wavevectors": 2, "frequency_cm-1": 17, "speed_km_per_s": 3.6, "lifetime_ps": 34, "percent_of_heat": 2.9}, {"branch": 3, "at": "q = (1/7, 0, 0)", "equivalent_wavevectors": 2, "frequency_cm-1": 18, "speed_km_per_s": 3.5, "lifetime_ps": 23, "percent_of_heat": 1.9}, {"branch": 1, "at": "q = (0, 1/7, 0)", "equivalent_wavevectors": 2, "frequency_cm-1": 9, "speed_km_per_s": 1.6, "lifetime_ps": 72, "percent_of_heat": 1.2}, {"branch": 3, "at": "q = (0, 1/7, −1/7)", "equivalent_wavevectors": 2, "frequency_cm-1": 17, "speed_km_per_s": 2.2, "lifetime_ps": 38, "percent_of_heat": 1.1}, {"branch": 4, "at": "q = (1/7, 1/7, 0)", "equivalent_wavevectors": 2, "frequency_cm-1": 30, "speed_km_per_s": 3.3, "lifetime_ps": 18, "percent_of_heat": 1.1}, {"branch": 2, "at": "q = (0, 1/7, 0)", "equivalent_wavevectors": 2, "frequency_cm-1": 9, "speed_km_per_s": 1.6, "lifetime_ps": 61, "percent_of_heat": 1.1}, {"branch": 1, "at": "q = (0, 0, 1/7)", "equivalent_wavevectors": 2, "frequency_cm-1": 8, "speed_km_per_s": 1.6, "lifetime_ps": 65, "percent_of_heat": 1.1}], "heat_capacity_weighted_anharmonic_linewidth_percent_of_frequency": 3.2, "cubic_forces_at_classical_thermal_displacements_percent_of_harmonic": 16, "four_phonon_percent_of_heat_carrying_phonons_scattering": 18, "tunnelling_percent_of_conductivity": 10}, "ground_state": {"method": "r²SCAN+rVV10", "program": "dft", "energy_above_hull_meV_per_atom": 0, "magnetic_order": "none"}, "notes_on_the_results": {"notes": ["The direction of the lowest principal value lies 39° from b.", "The conductivity would be 25% higher without four-phonon scattering, and 1% lower in the relaxation-time approximation.", "Our own correction for the longest sound waves, which phono3py's mesh samples poorly, gives 11% of the conductivity.", "The grains' walls are taken to scatter every phonon. The conductivity in grains includes 0.13 W/(m K) of tunnelling, which was calculated again with the walls' scattering added to the modes' widths. The values by axis within one grain include tunnelling.", "Tunnelling isn't calculated again for the mean values without four-phonon scattering and with one isotope of each element, but is held at 0.13 W/(m K).", "By the fitted force constants, the lowest optical mode at Γ is 24 cm⁻¹, with 99% of its kinetic energy on Se (17% on Se9 and 13% on Se1); and the lowest mode of the waves that double the cell, at q = (0, 1/2, 1/2), is 16 cm⁻¹, with 79% of its kinetic energy on Se (10% on Se6 and 10% on Se8) and 21% on Nb (12% on Nb2). Under 40 cm⁻¹ the fit can be off by tens of cm⁻¹, and can hide a weak instability. A mode can be low because its atoms are heavy, so these shares needn't show which atom is held most loosely.", "A separate calculation of its harmonic spectrum, by frozen waves, found no imaginary mode at its own wavevectors.", "The remaining notes are on the crystal's structure and ground state.", "At its size, the gap in r²SCAN+rVV10 is typically 20 to 40% too narrow, by our tests, and can be under half the real one."]}, "run_times": {"this_property": ["Drawing of randomly displaced supercells: 4 s on 4 vCPUs (AMD EPYC).", "r²SCAN+rVV10 single point, 146 runs: from 13 s (88 atoms, 2 k-points) to 83 s (110 atoms, 12 k-points) on 16 vCPUs (AMD EPYC), summing to 78 min.", "r²SCAN DFPT permittivity and Born charges with their ground state (22 atoms, 48 k-points, further k-points of its own for the field's response): 2.5 min on 16 vCPUs (AMD EPYC).", "phono3py and FourPhonon, phonon Boltzmann transport with three-phonon scattering and randomly sampled four-phonon processes, after a fit of force constants to given forces (22 atoms, 343 three-phonon q-points): 24 min on 16 vCPUs (AMD EPYC).", "Together these used 28 vCPU-hours."]}}